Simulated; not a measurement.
{"formula": "Ba2Pt6GeSb", "space_group": "R-3m", "property": "Bader charges", "method": {"name": "r²SCAN, with Bader's analysis of the density", "program": "our DFT code", "known_error": "In our tests on over 100 crystals, our DFT code's and VASP's mean charges of an element differed by 0.01 e in the median, and by about 0.3 e at most, in perchlorates, where our DFT code's match a calculation with all the electrons."}, "notes": ["A Bader charge is not an oxidation state: in a salt it's usually smaller, and in an alloy it also counts how the atoms share the space.", "Our own script averages the atoms' charges, and gives any maximum of the density on a bond between two like atoms of a non-metal or metalloid to those atoms.", "Electrons between the atoms, as in an electride, count as an atom's unless the density has a maximum there.", "The values leave out spin–orbit coupling."], "structure": {"cell": {"a": 6.918, "c": 16.768}, "sites": [["Ba", "6c", 0, 0, 0.2845], ["Pt", "18h", 0.1312, 0.8688, 0.1152], ["Ge", "3a", 0, 0, 0], ["Sb", "3b", 0, 0, 0.5]], "relaxed_in": "r²SCAN", "starting_structure": "a calculated one from the Alexandria database"}, "values": {"mean_charges_e": {"Ba": 1.4, "Pt": -0.67, "Ge": 0.66, "Sb": 0.57}, "mean_basin_volumes_Å3": {"Ba": 26.5, "Pt": 24.2, "Ge": 14.4, "Sb": 18.8}}, "ground_state": {"method": "r²SCAN", "program": "our DFT code", "energy_above_hull_meV_per_atom": 86, "magnetic_order": "none"}, "run_times": {"this_property": ["Our DFT code, r²SCAN single point with Bader charges (10 atoms, 7×7×7 k-mesh): 45 s on 4 vCPUs (Intel Xeon)."]}}